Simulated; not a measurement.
{"formula": "V3(PO4)2", "space_group": "P2_1/c", "property": "refractive index and optical absorption", "method": {"name": "r²SCAN+U by independent particles, moved to HSE06's gap, without excitons, local fields, phonons or spin–orbit coupling", "program": "dft", "known_error": "We have no test on magnets, and in our tests on 54 other crystals with direct gaps over 1.2 eV, it missed the refractive index measured below the gap by 3% on average."}, "notes": ["In a magnet one shift for all transitions is crude, and those within an ion's own shell, which colour many such crystals, are missing.", "The onsets share the error of HSE06's gap. In our tests on seven magnetic oxides of Ti or V, HSE06's gap was 0.9 to 2.2 eV wider than the measured one.", "The remaining notes are on the crystal's structure and ground state.", "In our tests on oxides, the gap in r²SCAN with a U missed measured ones by 0.5 eV on average, and was about as often too wide as too narrow.", "r²SCAN+U can choose the wrong magnetic order, or give one to a crystal that really has none."], "values": {"refractive_index_at_long_wavelengths": 1.77, "electronic_permittivity": 3.13, "refractive_index_at_589_nm": 1.79, "refractive_index_at_589_nm_by_polarisation": {"at 28° from a": 1.76, "at 27° from c": 1.81, "along b": 1.82}, "birefringence_at_long_wavelengths": 0.056, "birefringence_at_589_nm": 0.059, "abbe_number": 43, "onset_of_direct_absorption_at_1_per_μm_eV": 4.33, "onset_above_band_gap_eV": 0.48, "onset_of_direct_absorption_at_10_per_μm_eV": 5.56, "direct_absorption_at_589_nm_per_μm": 0, "efficiency_of_an_ideal_solar_cell_0.5_μm_thick_by_direct_absorption_percent": 0.0}, "structure": {"cell": {"a": 6.031, "b": 4.823, "c": 10.402, "beta": 91.38}, "sites": [["V", "2a", 0, 0, 0], ["V", "4e", 0.2549, 0.0111, 0.7265], ["P", "4e", 0.2501, 0.5762, 0.9049], ["O", "4e", 0.0425, 0.7278, 0.8381], ["O", "4e", 0.2304, 0.2389, 0.3986], ["O", "4e", 0.2439, 0.6867, 0.0434], ["O", "4e", 0.4449, 0.692, 0.8297]], "relaxed_in": "r²SCAN+U (U = 1 eV on V)", "starting_structure": "a calculated one from the Alexandria database"}, "ground_state": {"method": "r²SCAN+U", "program": "dft", "energy_above_hull_meV_per_atom": 23, "magnetic_order": "antiferromagnetic"}, "notes_on_the_results": {"notes": ["Every transition is moved up by 0.94 eV, which makes the least direct gap 3.85 eV, as in HSE06. That is also its band gap.", "The transition across r²SCAN+U's least direct gap is forbidden or nearly so: its Kane energy 2|p|²/m is under 0.01 eV. No transition at that point up to 3.0 eV higher has a mean Kane energy of 1 eV.", "Direct absorption that is under 1 per μm, but can still matter in a thick piece, begins at the least direct gap of 3.85 eV.", "The polarisations' onsets lie close together: their spread, from where one reaches 1 per μm to where all do, is 0.03 eV.", "Up to 11 eV, the mean ε₂, smoothed by 0.1 eV, has peaks of 0.60 at 4.8 eV, 1.3 at 5.8 eV and 3.8 at 10.1 eV."]}, "run_times": {"this_property": ["HSE06 single point with band energies (52 atoms, 12 k-points, bands at 4 k-points, spin-polarised): 1.8 min on 32 vCPUs (Intel Xeon).", "r²SCAN+U single point with independent-particle optics (52 atoms, 72 k-points, 36-point k-mesh for the optics, 392 bands, k·p interpolation between the k-points, spin-polarised): 1.7 min on 16 vCPUs (AMD EPYC).", "r²SCAN+U single point with independent-particle optics (52 atoms, 72 k-points, 1 k-point for the optics, 137 empty bands, spin-polarised): 48 s on 16 vCPUs (AMD EPYC).", "Together these used 96 vCPU-minutes."]}}